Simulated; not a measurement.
{"formula": "Pd8PTe2", "space_group": "C2/m", "property": "optical response and colour of a metal", "method": {"name": "r²SCAN", "program": "dft", "known_error": "In our tests on 21 metals, its reflectance near 633 nm missed the measured one by 4 percentage points in the median, but by 19 to 28 in copper, TiN and AuAl₂, and in an earlier test by 38 in VN."}, "notes": ["The spectrum is that of independent particles, without local fields or spin–orbit coupling. The free electrons' damping isn't calculated, but taken as 0.1 eV. The transitions between bands are smeared by 0.1 eV, and their lifetimes, which would smooth peaks and dips, are left out.", "A reflectance is a flat surface's at normal incidence, and the colour is that of its mirror reflection in daylight. They and ε are means over polarisations. The film is free-standing and has that mean ε, and the sunlight is AM1.5G. The sphere is far smaller than the wavelength, and a value for a range is a mean over photon energy.", "The lowest plasmon is taken as the first energy at which ε₁ rises through zero with an ε₂ under 2, or under 5 if that zero is sharp."], "structure": {"cell": {"a": 14.72, "b": 4.441, "c": 5.969, "beta": 111.26}, "sites": [["Pd", "4i", 0.1026, 0, 0.3996], ["Pd", "4i", 0.1417, 0, 0.9192], ["Pd", "4i", 0.3051, 0, 0.7499], ["Pd", "4i", 0.4861, 0, 0.2134], ["P", "2a", 0, 0, 0], ["Te", "4i", 0.323, 0, 0.3172]], "relaxed_in": "r²SCAN", "starting_structure": "a calculated one from the Alexandria database"}, "values": {"unscreened_plasma_energy_of_free_electrons_eV": 3.72, "least_unscreened_plasma_energy_over_polarisations_eV": 2.72, "polarisation_of_plasmon_and_onset": "in the direction in which the crystal conducts best", "lowest_plasmon_eV": null, "interband_onset_eV": null, "reflectance_percent": {"450 nm": 43, "550 nm": 46, "633 nm": 51, "650 nm": 51}, "permittivity_at_633_nm": {"ε1": -1.2, "ε2": 15}, "interband_ε2": {"0.5 eV": 80, "0.75 eV": 47, "1 eV": 30, "1.25 eV": 25, "1.5 eV": 20, "2 eV": 14, "3 eV": 12, "5 eV": 6.2}, "plasmonic_quality_−ε1/ε2_at_633_nm": 0.08, "colour_CIELAB": {"L*": 74, "a*": 2, "b*": 3, "C*": 4}, "sunlight_absorbed_by_an_opaque_piece_percent": 43, "daylight_through_a_10_nm_film_percent": 32, "width_of_hyperbolic_range_eV": 0.0, "absorption_of_a_small_sphere_in_water_um2_per_um3": {"400 to 700 nm": 18, "700 to 1350 nm": 6.4}, "mean_interband_ε2_from_800_to_2500_nm": 36}, "ground_state": {"method": "r²SCAN", "program": "dft", "energy_above_hull_meV_per_atom": 69, "magnetic_order": "none"}, "notes_on_the_results": {"notes": ["The free electrons' plasma energy is 3.72 eV (4.1 at 11° from c, 4.1 along b and 2.7 at 32° from a). The plasmon is given for light polarised in the direction in which the crystal conducts best. That polarisation's ε₁ first rises through zero at 2.20 eV, but with an ε₂ of 11 that is too damped to count as a plasmon. That polarisation has no plasmon up to 24 eV.", "For light polarised in the direction in which the crystal conducts best, the ε₂ of the transitions between bands is already over 1 at 0.3 eV, the lowest energy that is looked at, so no onset is given.", "At 633 nm, by axis, ε is −3.9 + 13i at 34° from a, −0.13 + 14i along b and 0.31 + 16i at 55° from c. Depending on the polarisation, the reflectance runs from 48 to 52%, a contrast of 3 points by the unrounded values.", "The absorption of a small sphere of it in water has no strong, clear peak between 0.5 and 5 eV, but rises to 66 μm² per μm³ by 5 eV. The sphere's plasmon needs ε₁ near −3.5 and a small ε₂.", "From 2.75 eV to 4.52 eV, ε₁ is negative for one polarisation and positive for another, and that is the widest of several such stretches. But to count as hyperbolic it has to be larger in size than ε₂ in both, and no such range is 0.05 eV wide. Within that stretch it comes nearest at 3.80 eV, where ε is −0.69 + 9.6i nearly perpendicular to the ab plane and 1.3 + 9.2i at 4° from a."]}, "run_times": {"this_property": ["r²SCAN single point with independent-particle optics (11 atoms, 360 k-points, 180-point k-mesh for the optics, 187 bands, k·p interpolation between the k-points): 66 s on 16 vCPUs (AMD EPYC)."]}}